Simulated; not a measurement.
{"formula": "Ba2Rh4InSb3", "space_group": "P-4m2", "property": "electric field gradients and quadrupole couplings", "method": {"name": "r²SCAN", "program": "dft", "known_error": "In our tests on 74 crystals, none a known magnet or with a U, 83 quadrupole couplings lay typically 10% from the measured ones, but small ones can be far off, and in four salts with nearly degenerate d orbitals Fe's Mössbauer splittings were mostly 1.6 to 3 times too large."}, "notes": ["The gradients are for atoms at rest. Vzz is the tensor's principal value of largest size. A coupling is the size of eQVzz/h, for the isotope's tabulated quadrupole moment Q (Stone, IAEA, INDC(NDS)-0833, 2021). A site's number counts its element's sites in the structure's order.", "Spin–orbit coupling is left out, which can move the gradients at and beside In and Sb. In our tests it moved some heavy elements' by next to nothing, and Bi's in Bi₂Se₃ by over half.", "The gradients are those of the magnetic state, whose order, uneven filling of the orbitals or slight distortion can give a site a gradient or an asymmetry that the structure's symmetry forbids. Where it makes a site's atoms differ, the largest is given. An NQR line leaves out the hyperfine field of that order, which would split it.", "The remaining notes are on the crystal's structure and ground state.", "The magnetic orders were compared without spin–orbit coupling, which is strong on Rh, and can change which is lowest."], "caution": "Some of these results are doubtful; see the notes after them.", "structure": {"cell": {"a": 4.639, "c": 10.754}, "sites": [["Ba", "2g", 0, 0.5, 0.2481], ["Rh", "1a", 0, 0, 0], ["Rh", "1b", 0.5, 0.5, 0], ["Rh", "2g", 0, 0.5, 0.6276], ["In", "1c", 0.5, 0.5, 0.5], ["Sb", "1d", 0, 0, 0.5], ["Sb", "2g", 0, 0.5, 0.8758]], "relaxed_in": "r²SCAN", "starting_structure": "a calculated one from the Alexandria database"}, "values": {"sites": {"Ba": {"Vzz_1e21_V_per_m2": -2.24, "asymmetry": 0.66, "isotope": "137Ba", "quadrupole_coupling_size_MHz": 12.8, "highest_NQR_line_MHz": 6.85}, "Rh1": {"Vzz_1e21_V_per_m2": -2.36, "asymmetry": 0.0}, "Rh2": {"Vzz_1e21_V_per_m2": -0.77, "asymmetry": 0.0}, "Rh3": {"Vzz_1e21_V_per_m2": 8.13, "asymmetry": 0.17}, "In": {"Vzz_1e21_V_per_m2": 2.03, "asymmetry": 0.0, "isotope": "115In", "quadrupole_coupling_size_MHz": 38.0, "highest_NQR_line_MHz": 6.33}, "Sb1": {"Vzz_1e21_V_per_m2": -13.0, "asymmetry": 0.0, "Vzz_axis": "along c", "isotope": "121Sb", "quadrupole_coupling_size_MHz": 170, "highest_NQR_line_MHz": 51.1}, "Sb2": {"Vzz_1e21_V_per_m2": -3.42, "asymmetry": 0.61, "Vzz_axis": "along c (towards a neighbouring Rh)", "isotope": "121Sb", "quadrupole_coupling_size_MHz": 44.9, "highest_NQR_line_MHz": 12.7}}}, "ground_state": {"method": "r²SCAN", "program": "dft", "energy_above_hull_meV_per_atom": 53, "magnetic_order": "antiferromagnetic", "kind_of_order_is_decided_in_this_method": false}, "notes_on_the_results": {"notes": ["By Löwdin's projections, Sb1's p orbital along the axis of Vzz holds 1.20 electrons, and the two across it 1.06 each on average; Sb2's p orbital along the axis of Vzz holds 1.13 electrons, and the two across it 1.11 each on average. These counts move charge from anions to cations, so they compare only between sites with like neighbours, and to about 0.03 electron. In our tests an imbalance of under 0.2 electron followed the gradient poorly.", "At Ba, Rh1, Rh2, Rh3 and In, a coarser mesh of k-points may change the gradient by up to a quarter, or by 0.04 × 10²¹ V/m² where it is small.", "The remaining notes are on the crystal's structure and ground state.", "The magnetic order is undecided, since the lowest states are too close to rank with confidence. DFT often gives a metal weak moments that the real one lacks, so this one's may not be real."]}, "run_times": {"this_property": ["r²SCAN single point with electric field gradients, 2 runs (20 atoms, spin-polarised): 79 s (256 k-points) and 2.5 min (392 k-points) on 16 vCPUs (AMD EPYC).", "r²SCAN single point (20 atoms, 256 k-points, spin-polarised): 96 s on 16 vCPUs (AMD EPYC).", "Together these used 86 vCPU-minutes."]}}